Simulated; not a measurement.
{"formula": "NaMgRhF6", "space_group": "P-31c", "property": "elastic stiffness", "method": {"name": "r²SCAN, from the stresses under strains of about 1% with the atoms relaxed, at 0 K", "program": "dft", "known_error": "In our tests of r²SCAN on semiconductors and insulators without moments, the bulk modulus was typically 6% from the measured one (167 crystals), and the shear modulus 4%, mostly too high (57)."}, "notes": ["The constants are the independent ones, in Voigt's notation, with x along a and y in the plane of a and b.", "The first three moduli are a polycrystal's, as Hill's means of Reuss's and Voigt's bounds, and they give the sound speeds and the Debye temperature. The hydrostatic bulk modulus is a single crystal's, in the limit of zero pressure. The minimum conductivity is Cahill's estimate of what vibrations alone would carry in the same solid fully disordered, at high temperature, and isn't the crystal's.", "An elastically stable crystal can still have unstable vibrations.", "The remaining notes are on the crystal's structure and ground state.", "In our tests on compounds of Rh, Ir, Pd, Pt or Au with oxygen or a halogen, the gap in r²SCAN was typically 30 to 50% narrower than HSE06's, which may itself be too wide."], "structure": {"cell": {"a": 5.221, "c": 9.67}, "sites": [["Na", "2b", 0, 0, 0], ["Mg", "2c", "1/3", "2/3", 0.25], ["Rh", "2d", "2/3", "1/3", 0.25], ["F", "12i", 0.0012, 0.3551, 0.6407]], "relaxed_in": "r²SCAN", "starting_structure": "a calculated one from the Alexandria database"}, "values": {"bulk_modulus_GPa": 47.6, "shear_modulus_GPa": 24.4, "young_modulus_GPa": 62.5, "poisson_ratio": 0.28, "elastically_stable": true, "elastic_constants_GPa": {"C11": 108, "C12": 47.6, "C13": 32.0, "C33": 43.8, "C44": 24.4, "C15": 2.9}, "density_g_per_cm3": 3.84, "hydrostatic_bulk_modulus_GPa": 41.4, "bulk_modulus_bounds_GPa": [41.4, 53.7], "shear_modulus_bounds_GPa": [23.0, 25.8], "universal_anisotropy_index": 0.89, "bulk_over_shear_modulus": 1.95, "young_moduli_along_x_y_z_GPa": [77.4, 77.4, 30.7], "linear_compressibilities_along_x_y_z_per_TPa": [2.47, 2.47, 19.2], "longitudinal_sound_speed_km_per_s": 4.56, "transverse_sound_speed_km_per_s": 2.52, "mean_sound_speed_km_per_s": 2.81, "debye_temperature_K": 358, "minimum_lattice_thermal_conductivity_W_per_m_K": 0.98}, "ground_state": {"method": "r²SCAN", "program": "dft", "energy_above_hull_meV_per_atom": 8, "magnetic_order": "none"}, "run_times": {"this_property": ["r²SCAN relaxation in a fixed cell for the elastic constants, 5 runs (18 atoms, 108 k-points): from 5 s (1 step) to 32 s (5 steps) on 16 vCPUs, summing to 84 s."]}}